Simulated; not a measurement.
{"formula": "MnIn2AlS6", "space_group": "C2/c", "property": "a calculation that gave no result", "of": {"calculation": "the electrons' response", "settings": {"functional": "hse06"}}, "method": {"name": "the electrons' response in HSE06, for the crystal as relaxed in r²SCAN", "program": "dft"}, "notes": ["The remaining notes are on the crystal's structure and ground state.", "r²SCAN can choose the wrong magnetic order, or give one to a crystal that really has none."], "caution": "The crystal's structure or ground state is in some doubt; see the notes after the results.", "structure": {"cell": {"a": 11.94, "b": 10.813, "c": 6.6, "beta": 95.35}, "sites": [["Mn", "4e", 0, 0.0855, 0.25], ["In", "8f", 0.1824, 0.4018, 0.2855], ["Al", "4e", 0, 0.7521, 0.25], ["S", "8f", 0.108, 0.0823, 0.6238], ["S", "8f", 0.1115, 0.2256, 0.0811], ["S", "8f", 0.1297, 0.3946, 0.6373]], "relaxed_in": "r²SCAN", "starting_structure": "a calculated one from the Alexandria database"}, "ground_state": {"method": "r²SCAN", "program": "dft", "energy_above_hull_meV_per_atom": 84, "magnetic_order": "antiferromagnetic"}, "notes_on_the_results": {"notes": ["It was stopped before it finished.", "The remaining notes are on the crystal's structure and ground state.", "In its magnetic order, a distortion strains the crystal by up to 0.2%, which is averaged out in the structure that is given.", "Without a U, the gap in r²SCAN of a compound with moments on an open d shell can be several times too narrow."]}, "run_times": {"this_calculation": ["HSE06 single point (40 atoms, 12 k-points, spin-polarised): 2.2 min on 16 vCPUs (Intel Xeon).", "HSE06 DFPT permittivity and Born charges with their ground state, unfinished (40 atoms, 12 k-points, spin-polarised): 13 h on 32 vCPUs (Intel Xeon).", "Together these used 429 vCPU-hours."]}}